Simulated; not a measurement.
{"formula": "Tl2SrMnF6", "space_group": "Pmmn", "property": "relaxed structure and formation energy", "method": {"name": "r²SCAN+U (U = 1.7 eV on Mn)", "program": "our DFT code", "known_error": "On oxides and halides with a U in our tests, it missed measured formation enthalpies by 0.03 eV per atom and volumes by 1% on average. Its competing phases and elements may have used any of our builds. Put on one zero, their energies agreed within 0.13 meV per atom in nine of ten, but about one magnetic run in fifty ended in another state."}, "notes": ["A learned potential took the relaxation's first steps, and DFT finished it. No distortion of lower symmetry was looked for, except any that an order of spins or orbitals brings, so the crystal may be unstable against one.", "The values with spin–orbit coupling rest on a further run, with no atom moved and the spins started along c. All the others leave it out. In our tests on six compounds, our DFT code and VASP differed by 0.01 eV per atom on average in the coupling's effect on the formation energy.", "The hull is built from a list of measured and predicted phases of these elements, in the same method. Most of those were relaxed by a learned potential and then loosely by DFT, which in a few left the potential's cell as it was.", "The energies of the metals with a U, and of O₂, F₂ and Cl₂, each have a shift that is fitted to measured formation enthalpies.", "In our tests on fluorides of Cr and Co, the method favoured the metal's higher valence by about 0.2 eV per metal atom, which bears on the energy above the hull.", "A label such as F1 counts that element's sites, in the structure's order.", "Our list of phases has no other structure of this formula, so none was compared.", "In our tests on five chlorides and bromides, the gap in r²SCAN with a U was up to 1.5 eV too narrow. We have tested no fluoride, whose gap may be several eV too narrow.", "With spin–orbit coupling a gap in r²SCAN+U is usually too narrow, so it needn't be nearer the real one than the gap without.", "r²SCAN+U can choose the wrong magnetic order, or give one to a crystal that really has none."], "caution": "Some of these results are doubtful; see the notes after them.", "values": {"formation_energy_eV_per_atom": -2.89, "energy_above_hull_meV_per_atom": 56, "band_gap_eV": 2.77, "gap_is_direct": false, "least_direct_gap_eV": 2.95, "density_g_per_cm3": 6.13, "volume_Å3_per_atom": 18.02, "magnetic_order": "ferromagnetic", "kind_of_order_is_decided_in_this_method": false, "net_moment_μB_per_formula_unit": 5.0, "formation_energy_with_spin_orbit_eV_per_atom": -2.851, "band_gap_with_spin_orbit_eV": 2.57, "dimensions_of_bonding": 3, "is_polar": false, "nearest_neighbours_Å": {"Mn–F": 2.09, "Sr–F": 2.37, "Tl–F": 2.7}, "neighbours": {"Tl": "7 F at 2.70 to 3.08 Å [2 more F at 3.26 Å]", "Sr": "6 F (2 at 2.37, 2 at 2.39 and 2 at 2.43 Å) [SrF₆ octahedron, angles 76 to 102°]", "Mn": "6 F (2 at 2.09, 2 at 2.12 and 2 at 2.15 Å) [MnF₆ octahedron, angles 85 to 96°]", "F1": "1 Mn at 2.12 Å, 1 Sr at 2.39 Å and 3 Tl (1 at 2.70 and 2 at 3.08 Å)", "F2": "1 Mn at 2.15 Å, 1 Sr at 2.43 Å and 2 Tl at 2.78 Å", "F3": "1 Mn at 2.09 Å, 1 Sr at 2.37 Å and 2 Tl at 2.94 Å"}, "shortest_distances_of_other_pairs_Å": {"Tl–Mn": 3.65, "Tl–Sr": 3.76, "Tl–Tl": 3.92}, "lowest_mixture_of_other_formulas": [{"formula": "TlMnF3", "space_group": "Pm-3m", "share_of_atoms": 0.5, "formation_energy_eV_per_atom": -2.581, "structure_is_from": "the Materials Project"}, {"formula": "SrF2", "space_group": "Fm-3m", "share_of_atoms": 0.3, "formation_energy_eV_per_atom": -4.254, "structure_is_from": "the Materials Project"}, {"formula": "TlF", "space_group": "Pbcm", "share_of_atoms": 0.2, "formation_energy_eV_per_atom": -1.893, "structure_is_from": "the Materials Project"}], "energy_above_that_mixture_meV_per_atom": 56}, "structure": {"origin_choice": 2, "cell": {"a": 6.142, "b": 8.892, "c": 6.599}, "sites": [["Tl", "4e", 0.25, 0.0298, 0.2029], ["Sr", "2a", 0.25, 0.25, 0.7171], ["Mn", "2b", 0.25, 0.75, 0.7697], ["F", "4e", 0.25, 0.5122, 0.7984], ["F", "4f", 0.0062, 0.25, 0.008], ["F", "4f", 0.4981, 0.25, 0.4426]], "relaxed_in": "r²SCAN+U (U = 1.7 eV on Mn)", "before_relaxation": {"source": "a calculated one from the Alexandria database", "space_group": "Pmmn", "origin_choice": 2, "cell": {"a": 6.261, "b": 9.058, "c": 6.637}, "sites": [["Tl", "4e", 0.25, 0.0272, 0.204], ["Sr", "2a", 0.25, 0.25, 0.7203], ["Mn", "2b", 0.25, 0.75, 0.7662], ["F", "4e", 0.25, 0.5116, 0.7922], ["F", "4f", 0.0003, 0.25, 0.0058], ["F", "4f", 0.5013, 0.25, 0.4496]]}}, "notes_on_the_results": {"notes": ["The lowest orders that were compared lie within 1 meV per magnetic atom of each other, so in this method the crystal would order only below about 10 K, if at all, unless other pairs of spins couple more strongly.", "Through its 7 F, Tl shares faces with 1 Tl, 1 Sr and 2 Mn, edges with 2 Tl and 1 Sr, and corners with 2 Tl, 2 Sr and 1 Mn. Through its 6 F, Sr shares faces with 2 Tl, edges with 2 Tl, and corners with 4 Tl and 6 Mn. Through its 6 F, Mn shares faces with 4 Tl, and corners with 2 Tl and 6 Sr.", "The formation energy is relative to hcp Tl, fcc Sr (ferromagnetic in r²SCAN, unlike the real metal; the moments lower that metal by about 8 meV per Sr atom), Mn's fitted energy and F₂'s fitted energy.", "The magnetic order is undecided, since the lowest states are too close to rank with confidence.", "Occupations of the d shells' natural orbitals, out of 1 for each spin, with U = 1.7 eV on Mn: Mn, majority 1.00 × 3, 0.99 × 2 and minority 0.07 × 2, 0.02 × 3.", "The band gap is indirect, from the zone-boundary point k = (0, 0, 0.5) to Γ. Both edges of the gap belong to the majority spin. The least direct gap within one spin lies at Γ. Here k is in the reciprocal axes of the conventional cell."]}, "run_times": {"relaxation_and_ground_state": ["The learned potential PET-OMat, first guess at the structure, which DFT may not use (20 atoms): 13 s on 4 vCPUs (Intel Xeon).", "Our DFT code, r²SCAN+U single point, 5 runs (20 atoms, spin-polarised): from 20 s (24 k-points, light settings) to 33 s (24 k-points) on 4 vCPUs (Intel Xeon), summing to 2.2 min.", "Our DFT code, r²SCAN+U single point, 8 runs (spin-polarised): from 6 s (40 atoms, 12 k-points, light settings) to 30 s (20 atoms, 96 k-points) on 16 vCPUs, summing to 2.3 min.", "Our DFT code, r²SCAN+U relaxation (20 atoms, 24 k-points, spin-polarised, 5 steps): 14 s on 16 vCPUs (Intel Xeon).", "Our DFT code, r²SCAN+U single point with band energies, 3 runs (20 atoms, spin-polarised): from 17 s (24 k-points, bands at 16 k-points) to 53 s (96 k-points, bands at 66 k-points) on 16 vCPUs (Intel Xeon), summing to 1.9 min.", "Our DFT code, r²SCAN+U+SOC single point with band energies, 2 runs (20 atoms, 24 k-points): 48 s (with a search for the band edges over many further k-points) and 63 s (bands at 16 k-points) on 16 vCPUs (Intel Xeon).", "Together these used 1.8 vCPU-hours."]}}